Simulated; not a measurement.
{"property": "adsorption energy", "adsorbate": "SiF4", "adsorbate_name": "silicon tetrafluoride", "adsorbate_formula": "F4Si", "surface": "bare bixbyite Y₂O₃(111)", "series": ["Adsorption of the compounds SiX4 on bare bixbyite Y₂O₃(111), changing the ligands", "Adsorption of SiF4 on bare oxides, changing the oxide", "Adsorption of SiF4 on bixbyite Y₂O₃(111), changing how the surface is ended"], "definition": "The energy of the slab with one adsorbate, less those of the relaxed clean slab and the free adsorbate, so that a negative one means binding. It has no zero-point, thermal or spin–orbit term.", "method": "Plane-wave PAW DFT, with a dipole correction and Gaussian smearing of 0.01 eV, extrapolated to none. r²SCAN+rVV10 relaxed the slabs at a cutoff of 570 eV with the Γ point. rev-vdW-DF2, RPBE-D3, HSE06-D3 and ωB97M-V are self-consistent single points on those structures, at 510 eV (570 for ωB97M-V). D3 is the dftd3 library's, with zero damping for RPBE and Becke–Johnson damping for HSE06. The free adsorbate is in a box, at Γ. The DFT code's cutoffs are the middle of a smooth edge, and its single points have its search for lower electronic states. The slab's runs have no spin, and that with the adsorbate was tested for a magnetic state.", "slab": "The slab was cut from the bulk crystal, with 3 trilayers, of which the lowest is held. Its back is bare and relaxed. Its cell has 72 O and 48 Y, and one adsorbate on one side, which is 0.52 per nm².", "search": "The learned potential PET-MAD with D3 and another learned potential proposed poses from 208 starts and 48 further moves. DFT took a few steps in 10 trials, and went on to relax 4. The search was for the whole molecule, and didn't look for its reactions, whose products may lie much lower. Starts were put in contact, so a barrier may lie between the gas and a structure here.", "known_errors": "Against 25 measured energies of small molecules on bare MgO, TiO₂ and ZnO, r²SCAN+rVV10 passed our check. It missed them by 0.12 eV on average (20% of their mean), always binding too strongly, and changes between like cases by 0.08 eV (23%). The other methods' errors in the energies were 9% in rev-vdW-DF2, 17% in RPBE-D3, 24% in HSE06-D3 and 19% in ωB97M-V. None of those adsorbates had F or Si, so this case counts as unchecked. In 76 adsorptions of molecules on silicon and, less often, its oxide and nitride, mostly weak ones, the mean differences from our values corrected to CCSD(T) were 8% (0.05 eV) for r²SCAN+rVV10, 10% for rev-vdW-DF2, 12% for ωB97M-V, 15% for RPBE-D3 and 17% for HSE06-D3. In 70 random cases, two searches that were at least as thorough as this one differed by over 0.05 eV in five (by up to 1.2 eV, or about 50%), and in a sixth only one of them found a minimum with the molecule whole. So a lower structure is missed in a few per cent or more. In 25 cases, 1.3 to 2 times the area moved the energy by 0.02 eV on average (1%), and 0.19 at most. In 27 cases on nine crystalline faces, a slab half as thick again moved it by 0.01 eV on average (1%) and 0.08 at most, but on rutile TiO₂(110) the thickness moved it by up to 0.3 eV (12%).", "adsorption_energy_eV": {"r²SCAN+rVV10": -2.46, "rev-vdW-DF2": -2.06, "RPBE-D3": -1.67, "HSE06-D3": -2.49, "ωB97M-V": -2.52}, "agreement": "The 5 functionals agree on the sign. They span 0.85 eV, or 35% of r²SCAN+rVV10's value.", "lower_product_from_another_start": {"about": "So in r²SCAN+rVV10 the whole adsorbate is at best metastable. The barrier to this wasn't calculated and may be high, and other products may lie lower.", "binding": "It is split into F3Si (bonded to the surface's O and Y) and F (bonded to the surface's Y). Within the adsorbate 1 Si–F bond opened.", "energy_from_the_same_zero_eV": {"r²SCAN+rVV10": -3.06, "rev-vdW-DF2": -2.76, "RPBE-D3": -2.54, "HSE06-D3": -3.04, "ωB97M-V": -3.18}}, "log10_of_the_desorption_rate_per_s": {"about": "Only an estimate, which takes the binding energy for the barrier. Its prefactor of 1e16 per second is assumed, and could be off by two or three powers of ten. Each 0.1 eV of error in the energy is about another, and r²SCAN+rVV10 mostly binds too strongly, so the true rate is probably higher, and may lie outside the range. A reaction may come first.", "150 °C": {"r²SCAN+rVV10": -13, "range_over_the_functionals": [-14, -4]}, "300 °C": {"r²SCAN+rVV10": -6, "range_over_the_functionals": [-6, 1]}}, "in_r²SCAN+rVV10": {"geometry": {"about": "A bond here is a distance within 0.4 Å of the sum of two covalent radii, or 0.3 Å with H.", "binding": "3 of its F are each bonded to 1 Y of the surface; its Si is bonded to 1 O of the surface.", "bonds_to_the_surface": {"adsorbate F (which had bonds to 1 Si) to surface Y (which had bonds to 5 O)": {"ang": [2.28, 2.57], "bond_index_ICOBI": [0.29, 0.16]}, "adsorbate Si (which had bonds to 4 F) to surface O (which had bonds to 3 Y)": {"ang": [1.66], "bond_index_ICOBI": [0.76]}, "adsorbate F (which had bonds to 1 Si) to surface Y (which had bonds to 6 O)": {"ang": [2.61], "bond_index_ICOBI": [0.14]}}, "height_of_its_lowest_F_over_the_outermost_O_ang": 0.93, "its_most_changed_bonds_free_and_adsorbed_ang": {"Si–F": [[1.559, 1.755], [1.559, 1.684], [1.559, 1.653], [1.559, 1.583]]}, "largest_move_in_the_slab_but_for_H_ang": {"O": 0.27}, "shortest_distance_to_its_periodic_images_ang": 11.57}, "parts_of_the_energy_eV": {"straining_the_slab": 1.05, "straining_the_adsorbate": 3.79, "joining_the_two_in_those_shapes": -7.3}, "rVV10's_term_within_the_whole_eV": -0.29, "bader_charges_e": {"net_on_the_adsorbate's_atoms": -0.1, "at_its_closest_bonds_before_and_after": {"adsorbate Si (which had bonds to 4 F)": [3.4, 3.38], "surface O (which had bonds to 3 Y)": [-1.44, -1.6], "surface Y (which had bonds to 5 O)": [2.18, 2.21], "adsorbate F (which had bonds to 1 Si)": [-0.85, -0.86]}}, "dipole_of_the_free_adsorbate_debye": 0.0, "shift_of_the_vacuum_level_on_adsorption_eV": 0.51, "vibrations": {"about": "Harmonic and unscaled. The slab is fixed but for atoms bonded to the adsorbate (unless 6.5 or more times as heavy as their partner), so some modes are partly the slab's. The zero-point change is with all of it fixed. The adsorbed list has only modes with over 12% of their kinetic energy on the adsorbate, so it may lack the Si–O stretching against the surface, in which mostly the slab's lighter atom moves. Modes against the surface are rough, and those under 100 cm⁻¹ aren't listed.", "free_per_cm": [1028, 1026, 1025, 790, 381, 380, 380, 260, 259], "adsorbed_per_cm": [966, 821, 762, 664, 539, 487, 468, 452, 442, 406, 308, 285, 268, 242, 204, 190, 153, 135, 124], "change_of_zero_point_energy_on_adsorption_eV": 0.02}, "other_relaxed_structures": [{"binding": "Its Si is bonded to 1 O of the surface; 3 of its F are each bonded to 1 Y of the surface.", "closest_bonds": ["adsorbate Si (which had bonds to 4 F) to surface O (which had bonds to 3 Y), 1.65 Å", "adsorbate F (which had bonds to 1 Si) to surface Y (which had bonds to 5 O), 2.40 Å"], "energy_from_the_same_zero_eV": -2.46}, {"binding": "2 of its F are each bonded to 1 Y of the surface; its Si is bonded to 1 O of the surface.", "closest_bonds": ["adsorbate F (which had bonds to 1 Si) to surface Y (which had bonds to 5 O), 2.31 Å", "adsorbate Si (which had bonds to 4 F) to surface O (which had bonds to 3 Y), 1.65 Å"], "energy_from_the_same_zero_eV": -2.24}], "structure": {"about": "In Å, from the slab's nearest atom, with z along the outward normal.", "cell_ang": [[14.966, 0.0, 0.0], [-7.483, 12.961, 0.0], [0.0, 0.0, 25.0]], "adsorbate": ["Si 0.04 1.12 1.21", "F 0.10 2.75 0.77", "F -1.61 1.23 1.26", "F 1.79 1.22 1.04", "F 0.20 0.80 2.75"], "nearest_atoms_of_the_slab": ["O 0.00 0.00 0.00", "Y 1.94 0.71 -1.18", "Y -0.39 4.03 -1.40", "Y -1.80 0.93 -1.32", "O -2.23 2.96 -0.94", "O 0.26 1.97 -2.04", "O -3.70 0.12 -0.61", "O 3.85 -0.28 -0.73", "O 3.36 2.21 -1.92", "O 1.58 5.12 -1.62"]}}, "orbital_levels_from_the_vacuum_eV": {"about": "A thin slab's edges differ from a thick crystal's, and may be those of either face. An empty level within 1.2 eV of the vacuum is left out.", "r²SCAN+rVV10": {"clean_slab_over_the_whole_zone": {"highest_filled": -5.7, "lowest_empty": -2.19}, "free_adsorbate": {"highest_filled": -11.15}, "with_the_adsorbate_on_the_mesh": {"highest_filled": -6.22, "lowest_empty": -2.66, "shares_of_those_on_the_adsorbate": [0.0, 0.01]}}, "HSE06": {"clean_slab_over_the_whole_zone": {"highest_filled": -6.37, "lowest_empty": -1.99}, "free_adsorbate": {"highest_filled": -12.4}, "with_the_adsorbate_on_the_mesh": {"highest_filled": -6.9, "lowest_empty": -2.48, "shares_of_those_on_the_adsorbate": [0.0, 0.0]}}}, "runs_below": "They are those on the slab with its adsorbate, and any that ran out of memory. The references' had like inputs, and are left out with their warnings. The first steps were stopped after six on purpose, which the DFT code can call a failure.", "run_times": ["relaxations with a learned potential, and not DFT (125 atoms): 25 s on one shared H100.", "search for poses with the learned potential PET-MAD-S 1.6.0 and D3 (125 atoms): 1,559 s on 16 vCPUs (AMD EPYC).", "r²SCAN+rVV10 first steps from several poses in the DFT code, 3 runs (125 atoms): 223 to 538 s each on 8 vCPUs (AMD EPYC).", "r²SCAN+rVV10 relaxation (125 atoms): 239 s on 8 vCPUs (AMD EPYC).", "r²SCAN+rVV10 forces at displaced structures, for vibrations, in the DFT code (125 atoms): 2,975 s on 8 vCPUs (AMD EPYC).", "run in the DFT code that needed more memory, 6 runs: 174 to 1,850 s each on 8 vCPUs (AMD EPYC, Intel Xeon).", "r²SCAN+rVV10 single point, 4 runs (125 atoms): 150 to 585 s each on 16 vCPUs (Intel Xeon).", "rev-vdW-DF2 and RPBE single points, 2 runs (125 atoms): 75 to 115 s each on 8 vCPUs (AMD EPYC, Intel Xeon).", "HSE06 single point, 2 runs (125 atoms): 683 to 1,260 s each on 8 vCPUs (AMD EPYC, Intel Xeon).", "ωB97M-V single point, 2 runs (125 atoms): 1,532 to 2,421 s each on 16 vCPUs (Intel Xeon)."]}